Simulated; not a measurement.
{"guest": "Hf", "face": "TiSi(210)", "about": "Hf in place of Ti, from the face inwards. That bears on whether it gathers at the face of a growing film of TiSi, or is buried in it. The face was cut from the crystal with a = 6.52, b = 3.63, c = 4.99 Å, with Si and Ti outermost.", "method": "Plane-wave PAW DFT in VASP 6.6.1, with its usual datasets at 450 eV. rev-vdW-DF2 made the structures, from the proposals of the learned potential PET-MAD. RPBE, BEEF-vdW and r²SCAN+rVV10 are single points on those, with all lengths scaled to each one's own lattice. The face is an ideal one, in a small cell with no other defect, and energies are electronic unless they say otherwise. The slab is Ti40Si40, 10.6 Å thick with its lowest 24 atoms held, in a cell of 0.97 nm² by 24 Å. Its k-mesh is 2×2 shifted for structures and 3×4 shifted for energies, which are extrapolated from a Gaussian smearing of 0.2 eV, and have a dipole correction. The slab's runs have no spin, and each state was tested for a magnet from one start in rev-vdW-DF2. Against rev-vdW-DF2's, lengths are +1.0% in RPBE, +0.1% in BEEF-vdW, -0.2% in r²SCAN+rVV10. The guest is counted from solid Hf, and the atom that it replaces from solid Ti, which needn't be in equilibrium with this compound.", "search": "One Ti atom was replaced in each of 4 of its planes. At each site, PET-MAD relaxed 32 starts up to 1.5 Å off the site, and DFT the lowest one or two that stayed within 2.4 Å of it and left the other atoms on theirs. Any structure in which whole planes of the film had slid was set aside, even if lower, since these values are for the unfaulted film. The guest may be lower between the atoms, on top of the face, or where a neighbour has filled the site, none of which is sought here, and nor is any barrier.", "known_errors": ["Our check against measurements, mostly quoted ones, had only lone atoms in pure metals, with no halogen and only two on a lattice site. It added the interstitials' zero-point energies. For the deepest H's energy against the enthalpy of solution in the bulk, in 14 cases (H), rev-vdW-DF2 was off by a mean 0.11 eV (24% of their mean size), and by 21% in the changes between them, which met our mark. The first figure is 42% in RPBE, 52% in BEEF-vdW and 23% in r²SCAN+rVV10. For the face's state against the deepest, beside the enthalpy of segregation, in 15 cases (C, S, Si and H), rev-vdW-DF2 was off by a mean 0.29 eV (23% of their mean size), and by 56% in the changes between them, which missed our mark. The first figure is 25% in RPBE, 25% in BEEF-vdW and 30% in r²SCAN+rVV10. Those on a lattice site were off by 0.70 eV (50%) and 0.75 eV (79%), against measurements that we had marked beforehand as weak.", "In random samples, the differences between a case's states and tops moved by a mean 0.01 eV (1% of their mean size) and at most 0.10 eV, in 174 cases, with two more k-points each way in rev-vdW-DF2. Lone atoms' formation energies then moved by a mean 0.01 eV (1% of their mean size) and at most 0.14 eV, in 171 cases. The Bader charges' grid wasn't tested.", "Our DFT code, a second code with its own datasets, differed on the energies between states and tops by a mean 0.02 eV (1% of their mean size) and at most 0.14 eV, in 122 cases, and in r²SCAN+rVV10 by a mean 0.02 eV (1% of their mean size) and at most 0.15 eV, in 122 cases. It didn't repeat the formation energies.", "On lattice sites, a larger slab moved those differences in rev-vdW-DF2 by a mean 0.11 eV (13% of their mean size) and at most 0.53 eV, in 18 cases, and the formation energies by a mean 0.09 eV (5% of their mean size) and at most 0.59 eV, in 20 cases.", "Between the atoms, a larger slab moved those differences in rev-vdW-DF2 by a mean 0.08 eV (4% of their mean size) and at most 0.37 eV, in 9 cases, and the formation energies by a mean 0.05 eV (4% of their mean size) and at most 0.20 eV, in 9 cases.", "With three times the starts, on the same potential, 1 of 119 states and 1 of 15 tops were new or over 0.05 eV lower."], "sites": [{"site_under_the_outermost_atoms_Å": 0.4, "the_guest_lies": "in the site", "formation_energy_eV": {"rev-vdW-DF2": 0.15, "RPBE": 0.1, "BEEF-vdW": 0.15, "r²SCAN+rVV10": 0.1, "range": "0.05 eV, 40% of their mean size", "signs": "agree"}, "energy_over_that_at_5.1_Å_eV": {"rev-vdW-DF2": 0.04, "RPBE": 0.01, "BEEF-vdW": 0.04, "r²SCAN+rVV10": 0.02, "range": "0.03 eV, of values near zero", "signs": "too near zero to tell"}, "in_rev-vdW-DF2": {"move_off_the_site_Å": 0.13, "height_over_the_clean_face's_outermost_atoms_Å": -0.29, "nearest_neighbours_Å": {"Si": [2.59, 2.61, 2.61, 2.69, 2.71], "Ti": [3.12, 3.21, 3.22, 3.27]}, "bader_charge_e": 1.17, "largest_move_of_a_film_atom_Å": 0.1, "it_and_its_neighbours_Å": "Hf 0.00 0.00 -0.29; Si -1.68 1.93 -0.70; Si 0.85 -0.94 -2.57; Si 2.38 1.02 0.05; Si 0.63 -2.59 -0.68; Si -1.63 -2.14 0.02; Ti -0.78 0.98 -3.15; Ti 0.65 3.09 -0.84; Ti -3.17 -0.20 -0.84; Ti 2.92 -1.37 -0.84"}}, {"site_under_the_outermost_atoms_Å": 0.8, "the_guest_lies": "in the site", "formation_energy_eV": {"rev-vdW-DF2": 0.02, "RPBE": -0.02, "BEEF-vdW": 0.02, "r²SCAN+rVV10": -0.02, "range": "0.04 eV, of values near zero", "signs": "too near zero to tell"}, "energy_over_that_at_5.1_Å_eV": {"rev-vdW-DF2": -0.08, "RPBE": -0.1, "BEEF-vdW": -0.08, "r²SCAN+rVV10": -0.1, "range": "0.02 eV, of values near zero", "signs": "agree"}, "in_rev-vdW-DF2": {"move_off_the_site_Å": 0.08, "height_over_the_clean_face's_outermost_atoms_Å": -0.77, "nearest_neighbours_Å": {"Si": [2.61, 2.64, 2.65, 2.65, 2.8, 2.81], "Ti": [3.18, 3.18, 3.2, 3.2, 3.25]}, "bader_charge_e": 1.19, "largest_move_of_a_film_atom_Å": 0.09, "it_and_its_neighbours_Å": "Hf 0.00 0.00 -0.77; Si 0.12 -0.05 -3.37; Si -2.34 -1.22 -0.65; Si -0.66 2.43 0.06; Si 2.65 0.01 -0.61; Si -2.10 0.42 -2.57; Si 1.68 -2.11 0.03; Ti -0.65 -3.09 -0.41; Ti 2.00 2.45 -0.41; Ti -0.56 2.52 -2.66; Ti 1.72 -1.92 -2.66; Ti -2.94 1.35 -0.41"}}, {"site_under_the_outermost_atoms_Å": 3.1, "the_guest_lies": "in the site", "formation_energy_eV": {"rev-vdW-DF2": 0.02, "RPBE": 0.0, "BEEF-vdW": 0.01, "r²SCAN+rVV10": -0.01, "range": "0.03 eV, of values near zero", "signs": "too near zero to tell"}, "energy_over_that_at_5.1_Å_eV": {"rev-vdW-DF2": -0.09, "RPBE": -0.09, "BEEF-vdW": -0.09, "r²SCAN+rVV10": -0.09, "range": "0.00 eV, of values near zero", "signs": "agree"}, "in_rev-vdW-DF2": {"move_off_the_site_Å": 0.03, "height_over_the_clean_face's_outermost_atoms_Å": -3.12, "nearest_neighbours_Å": {"Si": [2.63, 2.64, 2.65, 2.66, 2.71, 2.82, 2.83], "Ti": [3.03, 3.19, 3.21, 3.25, 3.25, 3.29]}, "bader_charge_e": 1.14, "largest_move_of_a_film_atom_Å": 0.08, "it_and_its_neighbours_Å": "Hf 0.00 0.00 -3.12; Si -2.26 -1.31 -3.36; Si -0.62 2.49 -2.52; Si 2.64 0.05 -3.33; Si 0.15 -0.05 -5.78; Si 1.70 -2.03 -2.53; Si -2.08 0.47 -4.98; Si 0.25 -1.24 -0.59; Ti -0.35 1.22 -0.37; Ti 1.99 2.44 -2.66; Ti -2.90 1.29 -2.66; Ti -0.62 -3.16 -2.65; Ti -0.51 2.52 -5.12; Ti 1.78 -1.92 -5.12"}}, {"site_under_the_outermost_atoms_Å": 5.1, "the_guest_lies": "in the site", "formation_energy_eV": {"rev-vdW-DF2": 0.11, "RPBE": 0.09, "BEEF-vdW": 0.11, "r²SCAN+rVV10": 0.08, "range": "0.03 eV, of values near zero", "signs": "agree"}, "in_rev-vdW-DF2": {"move_off_the_site_Å": 0.03, "height_over_the_clean_face's_outermost_atoms_Å": -5.12, "nearest_neighbours_Å": {"Si": [2.61, 2.63, 2.63, 2.63, 2.64, 2.76, 2.82], "Ti": [3.19, 3.2, 3.22, 3.23, 3.25, 3.28]}, "bader_charge_e": 1.16, "largest_move_of_a_film_atom_Å": 0.09, "it_and_its_neighbours_Å": "Hf 0.00 0.00 -5.12; Si -1.64 1.92 -5.76; Si 0.86 -0.87 -7.45; Si -1.58 -2.10 -4.97; Si 2.39 1.10 -4.94; Si -0.09 -0.08 -2.48; Si 0.67 -2.60 -5.75; Si 0.83 1.99 -3.31; Ti -0.75 1.04 -8.04; Ti -3.16 -0.18 -5.61; Ti 0.64 3.12 -5.60; Ti 2.91 -1.32 -5.61; Ti 0.50 -2.52 -3.14; Ti -1.76 1.92 -3.13"}}], "run_times": ["rev-vdW-DF2 single points on a crystal at several volumes in VASP, 3 runs (2 to 8 atoms): 280 to 549 s each on 16 vCPUs (AMD EPYC, Intel Xeon).", "RPBE single points on a crystal at several volumes in VASP, 3 runs (2 to 8 atoms): 37 to 211 s each on 16 vCPUs (AMD EPYC, Intel Xeon).", "BEEF-vdW single points on a crystal at several volumes in VASP, 3 runs (2 to 8 atoms): 448 to 566 s each on 16 vCPUs (AMD EPYC, Intel Xeon).", "r²SCAN+rVV10 single points on a crystal at several volumes in VASP, 3 runs (2 to 8 atoms): 160 to 863 s each on 16 vCPUs (AMD EPYC, Intel Xeon).", "a search with the learned potential PET-MAD, 5 runs (80 atoms): 45 to 83 s each on 16 vCPUs (AMD EPYC).", "rev-vdW-DF2 relaxation of a slab in VASP, with the learned potential PET-MAD choosing the steps, 6 runs (80 atoms): 650 to 1,066 s each on 16 vCPUs (AMD EPYC, Intel Xeon).", "rev-vdW-DF2 single point on a slab in VASP, with Bader's charges by critic2, 5 runs (80 atoms): 996 to 4,116 s each on 16 vCPUs (AMD EPYC, Intel Xeon).", "RPBE, BEEF-vdW and r²SCAN+rVV10 single points on a slab in VASP, 5 runs (80 atoms): 5,820 to 9,735 s each on 16 vCPUs (AMD EPYC, Intel Xeon).", "rev-vdW-DF2 test for spin in VASP, 5 runs (80 atoms): 1,394 to 10,623 s each on 16 vCPUs (AMD EPYC, Intel Xeon)."]}